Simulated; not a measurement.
{"formula": "PdH", "space_group": "Fm-3m", "property": "the elastic constants, and the bulk, shear and Young's moduli", "method": {"name": "small strains, starting from the crystal as relaxed in r²SCAN+D4", "program": "our DFT code", "run_in": "r²SCAN+D4", "as_run": ["Our DFT code strained the relaxed crystal, in r²SCAN+D4."], "in_general": "The cell is strained slightly along each independent direction, its atoms are relaxed, and the elastic constants are read from the stresses, in the ground state's own method and magnetic order. The moduli are Hill's means for a dense polycrystal at 0 K. They say how a perfect crystal gives at first, and nothing of when it yields or breaks. Our DFT code, VASP or ABINIT gives the forces and stresses, and our own scripts fit the constants to them. Outside our DFT code they also relax the atoms, and they correct VASP's stress for its cutoff."}, "notes": ["Our DFT code strained the relaxed crystal, in r²SCAN+D4."], "values": {"bulk_modulus_in_GPa": 202, "shear_modulus_in_GPa": 49, "Young's_modulus_in_GPa": 137}, "structure": {"cell": {"a": 4.069}, "sites": [["Pd", "4a", 0, 0, 0], ["H", "4b", 0.5, 0.5, 0.5]], "relaxed_in": "r²SCAN+D4", "starting_structure": "a measured one from the Crystallography Open Database"}, "notes_on_the_results": {"notes": ["Elastic constants in GPa (atoms relaxed under strains of about 2%): C₁₁ = 240, C₁₂ = 183, C₄₄ = 71.3.", "A polycrystal, by Hill's mean: bulk modulus 202 GPa, shear modulus 49.3 GPa, Young's modulus 137 GPa, Poisson's ratio 0.39.", "A scan of these strained cells with the program dftd4 found no sharp step in D4."]}, "run_times": {"this_calculation": ["Our DFT code, r²SCAN+D4 relaxation in a fixed cell for the elastic constants, 2 runs (2 atoms, 28×28×28 k-mesh, 1 step): 6 to 11 s each on 16 vCPUs.", "Our DFT code, r²SCAN+D4 relaxation in a fixed cell for the elastic constants (2 atoms, 28×28×28 k-mesh, 1 step): 8 s on 4 vCPUs (Intel Xeon).", "dftd4, D4 dispersion coefficients under strain (2 atoms): 1 s on 4 vCPUs (Intel Xeon).", "Together these used 5.1 vCPU-minutes."]}}